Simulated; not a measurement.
{"formula": "Ta2NbIr", "space_group": "Fm-3m", "property": "optical response and colour of a metal", "method": {"name": "r²SCAN", "program": "dft", "known_error": "In our tests on 21 metals, its reflectance near 633 nm missed the measured one by 4 percentage points in the median, but by 19 to 28 in copper, TiN and AuAl₂, and in an earlier test by 38 in VN."}, "notes": ["The spectrum is that of independent particles, without local fields or spin–orbit coupling. The free electrons' damping isn't calculated, but taken as 0.1 eV. The transitions between bands are smeared by 0.1 eV, and their lifetimes, which would smooth peaks and dips, are left out.", "A reflectance is a flat surface's at normal incidence, and the colour is that of its mirror reflection in daylight. They and ε are means over polarisations. The film is free-standing and has that mean ε, and the sunlight is AM1.5G. The sphere is far smaller than the wavelength, and a value for a range is a mean over photon energy.", "The lowest plasmon is taken as the first energy at which ε₁ rises through zero with an ε₂ under 2, or under 5 if that zero is sharp. The strongest peak of energy loss can lie far higher. Over 8 eV ε₁ often grazes zero, so the plasmon can be many eV wide, and another zero could have counted. Its energy hasn't been tested against measurement."], "caution": "The crystal's structure or ground state is in some doubt; see the notes after the results.", "structure": {"cell": {"a": 6.436}, "sites": [["Ta", "8c", 0.25, 0.25, 0.25], ["Nb", "4a", 0, 0, 0], ["Ir", "4b", 0.5, 0.5, 0.5]], "relaxed_in": "r²SCAN", "starting_structure": "a calculated one from the Materials Project"}, "values": {"unscreened_plasma_energy_of_free_electrons_eV": 3.38, "lowest_plasmon_eV": 15.23, "interband_onset_eV": null, "reflectance_percent": {"450 nm": 61, "550 nm": 64, "633 nm": 69, "650 nm": 70}, "permittivity_at_633_nm": {"ε1": -8.7, "ε2": 46}, "interband_ε2": {"0.5 eV": 36, "0.75 eV": 53, "1 eV": 52, "1.25 eV": 70, "1.5 eV": 47, "2 eV": 43, "3 eV": 24, "5 eV": 14}, "plasmonic_quality_−ε1/ε2_at_633_nm": 0.19, "colour_CIELAB": {"L*": 84, "a*": 3, "b*": 3, "C*": 4}, "sunlight_absorbed_by_an_opaque_piece_percent": 35, "daylight_through_a_10_nm_film_percent": 12, "absorption_of_a_small_sphere_in_water_um2_per_um3": {"400 to 700 nm": 8.6, "700 to 1350 nm": 2.2}, "mean_interband_ε2_from_800_to_2500_nm": 53}, "ground_state": {"method": "r²SCAN", "program": "dft", "energy_above_hull_meV_per_atom": 80, "magnetic_order": "none"}, "notes_on_the_results": {"notes": ["The mean ε₁ first rises through zero at 0.40 eV, but with an ε₂ of 49 that is too damped to count as a plasmon. The lowest zero that is sharp, or has little loss, is the plasmon at 15.23 eV.", "Up to 8 eV, the mean ε₂ of the transitions between bands has local peaks of 70 at 1.2 eV, 63 at 1.8 eV and 16 at 5.5 eV. It is already over 1 at 0.3 eV, the lowest energy that is looked at, so no onset is given. A clear window, in which it stays under 1 just above the plasmon, is looked for only where the plasmon lies under 5 eV.", "Between 0.5 and 5 eV, a small sphere of it in water absorbs with its most prominent peak at 4.52 eV, where its cross-section for each volume is 42 μm² per μm³ and ε is −1.3 + 11i. The sphere's plasmon needs ε₁ near −3.5 and a small ε₂.", "The remaining notes are on the crystal's structure and ground state.", "The crystal lies 80 meV per atom above another structure of this formula, one from OQMD in space group Ama2."]}, "run_times": {"this_property": ["r²SCAN single point with independent-particle optics (4 atoms, 1,024 k-points, 41 empty bands, k·p interpolation between the k-points): 1.8 min on 4 vCPUs (AMD EPYC)."]}}